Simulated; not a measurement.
{"material": "amorphous SiO₂/largely crystalline HfO₂ with an oxide layer of 75% Mo and 25% Pa", "family": "dipole layers between amorphous silica and largely crystalline hafnia", "design": {"dopant": "Pa", "codopant": "Mo", "share": 75}, "added_cations_1e14_per_cm2": {"Mo": 5.44, "Pa": 1.81}, "method": "Learned potentials made this structure. NEP89 quenched the two films, and PET-MAD relaxed them, and then, with every mass set to 25 u, melted the middle of the stack at 5000 K, held it at 3200 K for 4.5 ps, cooled it to 1400 K in 9 ps and then to 100 K, and relaxed it. r²SCAN at 500 eV (PAW, Γ point, dipole correction) then relaxed it for up to 12 steps, towards 0.12 eV/Å. Atoms tagged 0 stayed where the potentials put them, and those tagged 2 moved as one body. The undoped stacks' and crystalline oxides' values were calculated beforehand in the DFT code, with the same PAW files. A threshold shift is the vacuum step of a blank, which is the same stack with a layer of HfO₂, less this stack's.", "check_against_measurements": "This method missed its check: for six elements, differences between mean shifts were 0.32 V off, where 0.25 was allowed and predicting no change gives 0.44. That supports a large change's direction, and not its size. The other quantities are unchecked. No measured shift was compared for Mo. No measured shift was compared for Pa.", "limits": "There is no silicon channel, gate metal or fixed charge, and the layer was put at the interface by hand. The potentials have no explicit long-range electrostatics. PET-MAD's energies favour large dipoles more than r²SCAN's do, so it probably exaggerates differences between layers. The slab's free faces can set its gap. The melt's height is fixed by an assumed volume for each oxide, which the added thickness mostly repeats.", "note": "This is one small glass. Its step scatters from glass to glass by 0.6 to 1.2 V, depending on the layer, so only the mean of many is a prediction. A state's shares are as the DFT code divides it among the atoms, and another division would give other shares.", "zero_of_the_shifts": "The blank only adds HfO₂ to HfO₂, which should shift nothing, yet its vacuum step lies 0.26 ± 0.05 V from that of the stack with no layer, for an unknown cause. So the zero of these shifts is unsure by about that much, and those from the blank were mostly more negative than the measured ones. This layer's mean shift is negative from the blank and positive from the stack with no layer, so the calculation doesn't show which way it moves a threshold.", "threshold_shift_of_all_cells_V": {"mean": -0.238, "standard_error": 0.08, "cells": 124, "mean_from_the_stack_with_no_layer": 0.026}, "r2SCAN": {"vacuum_step_hafnia_less_silica_eV": 0.638, "slab_gap_eV": 1.065, "highest_filled_state_shares": {"Si": 0.0, "O": 0.95, "Hf": 0.05, "Mo": 0.0, "Pa": 0.0}, "lowest_empty_state_shares": {"Si": 0.03, "O": 0.4, "Hf": 0.0, "Mo": 0.57, "Pa": 0.0}, "threshold_shift_V": -1.879, "largest_force_left_eV_per_angstrom": 1.407, "dopants": {"Mo": {"effective_coordination_number": 3.9, "oxygen_bond_angstrom": 1.784, "share_of_its_oxygens_on_Si": 0.29, "share_of_its_oxygens_on_Hf": 0.21}, "Pa": {"effective_coordination_number": 5.33, "oxygen_bond_angstrom": 2.164, "share_of_its_oxygens_on_Si": 0.2, "share_of_its_oxygens_on_Hf": 0.4}}, "Si_O_Si_bridges": 44, "oxygens_on_one_Si": 9, "O_O_bonds": 0}, "structure_from_the_learned_potentials": {"cell_angstrom": [10.5, 10.5, 30.0], "elements": "Si Si O O O O Si Si O Si Si Si O O Si O O O O O Si Si Si O Si Si O O Si Si O Si O O O O O Si Si O O O O O O O O O O O Si O Si O O O Si O O O Si O O O O O O O O Si Si O O O O O Hf Hf Hf O O O Hf O O O O O Hf O Hf O Hf O O O O Hf O O Hf O Hf Hf Hf O O Hf Hf O Hf O O O O O Hf O O O O O Hf Hf Hf O Hf O Hf O O O O O O Hf O O O O O Hf O Hf O O Mo Mo Mo O O O O O O O O O Mo O O O Mo Pa O O O O O O Mo O O Pa O", "tags": "1110111010001000001010101001111100010000111001100100101001011110011001011121111112121222212121211222122211121122221211122121211222111122222211211111111111111111111111111111111", "positions_angstrom": [[10.33, 2.048, 12.871], [8.077, 1.141, 8.988], [1.699, 5.727, 9.402], [2.651, 1.291, 7.02], [5.697, 9.516, 11.373], [8.711, 2.205, 12.476], [7.249, 8.879, 11.591], [8.625, 1.405, 5.91], [1.67, 9.748, 17.628], [2.862, 2.906, 6.95], [1.826, 6.92, 8.303], [10.411, 3.842, 5.861], [2.853, 3.892, 10.849], [6.499, 3.457, 7.184], [7.624, 4.631, 7.228], [4.256, 3.054, 6.029], [7.015, 5.874, 6.404], [8.949, 10.359, 5.488], [7.916, 10.181, 12.283], [7.37, 8.236, 5.362], [0.397, 1.573, 10.043], [3.783, 0.12, 7.057], [1.359, 4.382, 10.294], [3.461, 9.398, 6.026], [8.392, 0.827, 13.331], [7.291, 8.768, 8.568], [8.755, 1.414, 7.553], [7.285, 5.538, 13.872], [6.43, 4.548, 12.947], [6.983, 3.998, 9.909], [4.962, 5.27, 12.631], [3.971, 3.395, 9.812], [2.096, 7.242, 5.157], [6.136, 8.044, 7.678], [7.091, 1.838, 5.424], [6.135, 3.275, 13.897], [9.135, 4.276, 6.773], [0.604, 6.722, 5.644], [6.324, 7.329, 6.214], [3.176, 3.6, 8.409], [2.918, 9.785, 10.955], [0.678, 3.083, 9.474], [7.295, 2.414, 9.621], [7.843, 4.937, 8.791], [9.776, 2.42, 5.278], [7.568, 8.288, 10.097], [1.379, 0.506, 9.297], [1.421, 3.504, 6.443], [3.222, 7.095, 7.48], [7.514, 7.65, 12.541], [3.409, 7.758, 6.002], [8.639, 8.682, 7.609], [8.348, 6.72, 13.607], [4.869, 7.239, 5.493], [4.211, 0.818, 12.901], [10.0, 7.893, 5.379], [8.78, 8.806, 5.96], [1.626, 8.36, 9.063], [7.026, 10.352, 8.816], [5.363, 4.171, 9.697], [0.423, 5.001, 13.204], [3.758, 7.621, 13.829], [0.384, 4.634, 11.512], [5.224, 0.85, 6.833], [3.758, 9.966, 8.518], [7.156, 4.365, 11.477], [4.348, 1.795, 10.265], [0.204, 5.249, 5.024], [0.657, 6.54, 7.262], [2.358, 9.746, 9.382], [5.748, 2.313, 6.312], [9.402, 0.94, 9.903], [3.342, 0.783, 19.353], [6.254, 4.216, 19.33], [7.958, 2.498, 24.971], [6.271, 2.513, 21.282], [7.483, 5.887, 19.487], [4.934, 4.252, 20.855], [4.784, 7.721, 20.865], [1.015, 2.498, 21.282], [9.972, 0.696, 13.773], [2.708, 6.002, 24.965], [10.054, 7.767, 20.855], [10.4, 2.501, 24.914], [7.162, 2.16, 17.286], [7.96, 5.996, 24.966], [2.701, 9.502, 24.968], [10.353, 7.753, 22.957], [9.104, 7.75, 24.544], [3.357, 7.773, 19.365], [6.517, 9.498, 23.443], [8.956, 6.002, 20.947], [9.105, 0.747, 24.546], [0.88, 7.732, 19.358], [7.631, 4.244, 23.154], [8.646, 0.711, 19.271], [8.945, 9.512, 21.093], [3.852, 0.749, 24.544], [5.104, 0.748, 22.959], [7.633, 0.745, 23.158], [7.495, 2.454, 19.538], [5.104, 7.747, 22.957], [3.852, 7.751, 24.541], [3.854, 4.25, 24.545], [10.052, 0.761, 20.801], [2.548, 3.202, 17.048], [0.968, 5.978, 21.276], [1.268, 6.003, 23.438], [7.417, 9.583, 19.635], [6.245, 5.975, 21.278], [6.518, 5.997, 23.443], [7.632, 7.749, 23.156], [5.104, 4.248, 22.961], [10.355, 0.749, 22.958], [0.996, 9.572, 21.22], [10.4, 6.002, 24.911], [2.163, 6.125, 19.541], [0.833, 0.967, 19.208], [6.15, 0.748, 19.405], [2.382, 7.753, 23.149], [2.383, 0.752, 23.152], [3.738, 9.502, 21.096], [6.517, 2.495, 23.444], [2.256, 2.486, 19.646], [1.265, 9.502, 23.438], [8.96, 2.501, 21.039], [4.789, 0.756, 20.852], [10.396, 9.502, 24.913], [1.268, 2.501, 23.44], [2.706, 2.502, 24.969], [5.277, 3.567, 16.478], [9.687, 9.968, 16.573], [8.704, 7.871, 19.238], [8.709, 7.595, 14.902], [5.142, 9.498, 24.911], [9.105, 4.246, 24.541], [5.148, 2.498, 24.917], [5.15, 6.002, 24.917], [7.953, 9.498, 24.976], [2.382, 4.251, 23.154], [3.689, 5.903, 20.959], [10.073, 4.247, 20.785], [10.354, 4.247, 22.955], [2.26, 9.489, 19.565], [0.367, 3.35, 13.619], [7.17, 9.111, 17.496], [3.915, 4.482, 17.208], [3.594, 5.958, 13.687], [4.389, 0.287, 11.347], [1.984, 5.702, 12.943], [6.111, 7.716, 19.35], [1.443, 0.916, 15.595], [3.593, 5.121, 15.225], [7.43, 6.415, 17.489], [8.727, 4.186, 19.181], [1.005, 4.217, 19.291], [0.594, 5.283, 14.918], [5.889, 7.673, 15.5], [5.661, 7.879, 17.172], [6.235, 9.467, 21.314], [9.675, 6.06, 13.004], [4.772, 6.073, 17.471], [6.998, 2.662, 15.616], [8.957, 7.838, 16.987], [3.706, 2.578, 21.083], [8.343, 3.664, 15.527], [10.08, 6.096, 17.389], [0.765, 1.598, 11.619], [7.424, 1.084, 14.625], [2.255, 5.673, 17.486], [0.573, 0.551, 16.982], [10.372, 2.34, 17.209], [4.413, 9.016, 17.313], [0.539, 4.353, 16.757], [3.668, 4.116, 19.076]]}, "structure_after_r2SCAN": {"cell_angstrom": [10.5, 10.5, 30.0], "elements": "Si Si O O O O Si Si O Si Si Si O O Si O O O O O Si Si Si O Si Si O O Si Si O Si O O O O O Si Si O O O O O O O O O O O Si O Si O O O Si O O O Si O O O O O O O O Si Si O O O O O Hf Hf Hf O O O Hf O O O O O Hf O Hf O Hf O O O O Hf O O Hf O Hf Hf Hf O O Hf Hf O Hf O O O O O Hf O O O O O Hf Hf Hf O Hf O Hf O O O O O O Hf O O O O O Hf O Hf O O Mo Mo Mo O O O O O O O O O Mo O O O Mo Pa O O O O O O Mo O O Pa O", "tags": "1110111010001000001010101001111100010000111001100100101001011110011001011121111112121222212121211222122211121122221211122121211222111122222211211111111111111111111111111111111", "positions_angstrom": [[10.327, 2.158, 12.859], [8.084, 1.132, 8.99], [1.73, 5.716, 9.378], [2.651, 1.291, 7.02], [5.797, 9.673, 11.386], [8.731, 2.204, 12.388], [7.295, 8.908, 11.592], [8.625, 1.405, 5.91], [2.02, 9.695, 17.305], [2.862, 2.906, 6.95], [1.826, 6.92, 8.303], [10.411, 3.842, 5.861], [2.841, 3.866, 10.833], [6.499, 3.457, 7.184], [7.624, 4.631, 7.228], [4.256, 3.054, 6.029], [7.015, 5.874, 6.404], [8.949, 10.359, 5.488], [8.125, 10.131, 12.242], [7.37, 8.236, 5.362], [0.399, 1.574, 10.045], [3.783, 0.12, 7.057], [1.366, 4.363, 10.247], [3.461, 9.398, 6.026], [8.431, 0.846, 13.294], [7.291, 8.768, 8.568], [8.755, 1.414, 7.553], [7.327, 5.482, 13.804], [6.479, 4.517, 12.844], [7.002, 3.989, 9.888], [5.015, 5.19, 12.469], [3.98, 3.379, 9.819], [2.096, 7.242, 5.157], [6.136, 8.044, 7.678], [7.091, 1.838, 5.424], [6.268, 3.153, 13.642], [9.135, 4.276, 6.773], [0.604, 6.722, 5.644], [6.324, 7.329, 6.214], [3.176, 3.6, 8.409], [2.936, 9.796, 10.963], [0.68, 3.065, 9.426], [7.3, 2.402, 9.604], [7.843, 4.937, 8.791], [9.776, 2.42, 5.278], [7.564, 8.292, 10.091], [1.392, 0.505, 9.316], [1.421, 3.504, 6.443], [3.222, 7.095, 7.48], [7.418, 7.65, 12.531], [3.409, 7.758, 6.002], [8.639, 8.682, 7.609], [8.331, 6.72, 13.535], [4.869, 7.239, 5.493], [4.178, 0.829, 12.957], [10.0, 7.893, 5.379], [8.78, 8.806, 5.96], [1.641, 8.362, 9.058], [7.026, 10.352, 8.816], [5.376, 4.141, 9.69], [0.444, 5.15, 13.069], [3.958, 7.856, 12.864], [0.358, 4.62, 11.43], [5.224, 0.85, 6.833], [3.758, 9.966, 8.518], [7.264, 4.408, 11.402], [4.346, 1.783, 10.277], [0.204, 5.249, 5.024], [0.657, 6.54, 7.262], [2.372, 9.747, 9.403], [5.748, 2.313, 6.312], [9.418, 0.917, 9.882], [3.264, 0.648, 19.1], [6.14, 4.103, 19.11], [7.777, 2.38, 24.726], [6.097, 2.37, 21.04], [7.359, 5.778, 19.268], [4.794, 4.101, 20.61], [4.667, 7.599, 20.584], [0.835, 2.42, 21.026], [9.986, 0.878, 13.87], [2.527, 5.885, 24.72], [9.927, 7.67, 20.634], [10.218, 2.383, 24.669], [7.095, 2.071, 17.106], [7.779, 5.879, 24.721], [2.52, 9.384, 24.724], [10.172, 7.636, 22.712], [8.923, 7.632, 24.299], [3.208, 7.698, 19.136], [6.336, 9.38, 23.199], [8.808, 5.862, 20.719], [8.924, 0.629, 24.301], [0.687, 7.753, 19.001], [7.45, 4.126, 22.91], [8.536, 0.607, 19.051], [8.759, 9.387, 20.886], [3.67, 0.631, 24.299], [4.923, 0.63, 22.714], [7.452, 0.628, 22.913], [7.377, 2.334, 19.334], [4.923, 7.629, 22.712], [3.671, 7.633, 24.296], [3.673, 4.132, 24.301], [9.877, 0.62, 20.623], [2.716, 3.688, 15.739], [0.812, 5.92, 20.969], [1.087, 5.885, 23.193], [7.291, 9.467, 19.394], [6.056, 5.876, 21.03], [6.337, 5.879, 23.198], [7.451, 7.631, 22.911], [4.923, 4.13, 22.716], [10.174, 0.631, 22.713], [0.822, 9.348, 21.06], [10.22, 5.884, 24.666], [1.946, 6.121, 19.219], [0.762, 0.647, 19.191], [6.043, 0.624, 19.161], [2.201, 7.635, 22.905], [2.202, 0.634, 22.908], [3.575, 9.395, 20.889], [6.336, 2.377, 23.199], [2.044, 2.267, 19.353], [1.084, 9.384, 23.194], [8.804, 2.4, 20.832], [4.666, 0.648, 20.597], [10.215, 9.384, 24.668], [1.087, 2.383, 23.196], [2.526, 2.384, 24.725], [5.463, 3.671, 16.055], [10.028, 9.729, 16.277], [8.598, 7.735, 19.055], [8.72, 7.549, 14.844], [4.962, 9.38, 24.667], [8.924, 4.128, 24.296], [4.968, 2.38, 24.673], [4.969, 5.884, 24.672], [7.772, 9.38, 24.732], [2.202, 4.133, 22.91], [3.529, 5.662, 20.442], [9.964, 4.119, 20.516], [10.173, 4.129, 22.711], [2.138, 9.423, 19.42], [0.352, 3.486, 13.584], [7.296, 8.98, 17.234], [3.99, 4.475, 16.802], [3.69, 6.212, 13.286], [4.383, 0.308, 11.408], [2.001, 5.808, 12.759], [6.039, 7.617, 19.113], [1.822, 0.308, 14.908], [3.812, 5.934, 14.966], [7.468, 6.359, 17.249], [8.621, 4.045, 18.943], [0.973, 4.076, 18.98], [0.612, 5.485, 14.754], [5.902, 7.659, 15.158], [5.767, 7.746, 16.851], [6.053, 9.347, 21.046], [9.665, 6.162, 12.834], [4.848, 6.025, 17.277], [7.041, 2.652, 15.463], [9.101, 7.726, 16.903], [3.523, 2.504, 20.745], [8.507, 3.511, 15.425], [10.126, 5.847, 17.254], [0.761, 1.649, 11.621], [7.371, 0.999, 14.511], [2.288, 5.56, 17.262], [1.002, 0.237, 16.354], [11.382, 2.024, 16.942], [4.589, 8.928, 17.139], [0.682, 4.31, 16.41], [3.664, 3.591, 18.33]]}, "run_times": ["melt and quench of 2 cells with the learned potential PET-MAD, 64 runs (175 atoms): 2,319 to 5,600 s each on 4 vCPUs (AMD EPYC, Intel Xeon).", "r²SCAN relaxation, 127 runs (175 atoms): 278 to 2,631 s each on 16 vCPUs (AMD EPYC, Intel Xeon).", "HSE06 single point, 4 runs (175 atoms): 526 to 1,227 s each on 16 vCPUs (AMD EPYC, Intel Xeon)."]}